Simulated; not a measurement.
{"formula": "KNaPuF6", "space_group": "P-31c", "property": "relaxed structure and formation energy", "method": {"name": "r²SCAN", "program": "dft", "known_error": "On compounds of Pa to Cm in our tests, with or without rVV10, it missed over 50 measured formation enthalpies by 0.07 to 0.08 eV per atom and 147 volumes by 2.2% on average."}, "notes": ["A learned potential took the relaxation's first steps, and DFT finished it. No distortion of lower symmetry was looked for, except any that an order of spins or orbitals brings, so the crystal may be unstable against one.", "The values with spin–orbit coupling rest on a further run, with no atom moved and the spins started along c. All the others leave it out. With Pa to Cm we haven't tested the coupling's effect on the formation energy against measurement, and it can differ much between functionals and between programs.", "The hull is built from a list of measured and predicted phases of these elements, in the same method. Most of those were relaxed by a learned potential and then loosely by DFT, which in a few left the potential's cell as it was.", "In our tests the cohesive energies of Th to Cm missed by up to 1 eV per atom.", "The density takes Pu's mass number as 244.", "The formation energy is relative to bcc K, bcc Na, distorted δ-Pu (not its usual form, antiferromagnetic in r²SCAN, unlike the real metal) and F₂ molecules.", "A partly filled 5f shell has several states in r²SCAN, and a calculation can end in one that is up to 0.1 eV per atom above the lowest, with another gap and another ranking of the magnetic orders.", "The moments on plutonium are the spins alone, without the orbital moment, which opposes the spin and is usually as large or larger. The real moments on plutonium, and their order, may be quite different, or they may vanish.", "Plutonium has no stable isotope, so this crystal is radioactive.", "With spin–orbit coupling a gap in r²SCAN is usually too narrow, so it needn't be nearer the real one than the gap without.", "r²SCAN can choose the wrong magnetic order, or give one to a crystal that really has none."], "caution": "Some of these results are doubtful; see the notes after them.", "structure": {"cell": {"a": 6.022, "c": 10.628}, "sites": [["K", "2b", 0, 0, 0], ["Na", "2c", "1/3", "2/3", 0.25], ["Pu", "2d", "2/3", "1/3", 0.25], ["F", "12i", 0.0176, 0.3728, 0.6431]], "relaxed_in": "r²SCAN", "before_relaxation": {"source": "a calculated one from the Alexandria database", "space_group": "P-31c", "cell": {"a": 6.084, "c": 10.803}, "sites": [["K", "2b", 0, 0, 0], ["Na", "2c", "1/3", "2/3", 0.25], ["Pu", "2d", "2/3", "1/3", 0.25], ["F", "12i", 0.0243, 0.3766, 0.6427]]}}, "values": {"formation_energy_eV_per_atom": -3.492, "energy_above_hull_meV_per_atom": 95, "cohesive_energy_eV_per_atom": 4.65, "band_gap_eV": 1.49, "gap_is_direct": false, "least_direct_gap_eV": 1.5, "density_g_per_cm3": 4.18, "volume_Å3_per_atom": 18.54, "magnetic_order": "ferromagnetic", "kind_of_order_is_decided_in_this_method": false, "net_moment_μB_per_formula_unit": 4.0, "formation_energy_with_spin_orbit_eV_per_atom": -3.506, "band_gap_with_spin_orbit_eV": 1.28, "dimensions_of_bonding": 3, "is_polar": false, "nearest_neighbours_Å": {"Pu–F": 2.16, "Na–F": 2.3, "K–F": 2.67}, "neighbours": {"K": "6 F at 2.67 Å [KF₆ octahedron]", "Na": "6 F at 2.30 Å [NaF₆ octahedron, angles 75 to 98°]", "Pu": "6 F at 2.16 Å [PuF₆ octahedron, angles 81 to 95°]", "F": "1 Pu at 2.16 Å, 1 Na at 2.30 Å and 1 K at 2.67 Å"}, "shortest_distances_of_other_pairs_Å": {"Na–Pu": 3.48}, "lowest_mixture_of_other_formulas": [{"formula": "Na2PuF6", "space_group": "P-3", "share_of_atoms": 0.5, "formation_energy_eV_per_atom": -3.555, "structure_is_by_analogy": true}, {"formula": "K2PuF6", "space_group": "Immm", "share_of_atoms": 0.5, "formation_energy_eV_per_atom": -3.601, "structure_is_by_analogy": true}], "energy_above_that_mixture_meV_per_atom": 86}, "notes_on_the_results": {"notes": ["Through its 6 F, Na shares edges with 3 Pu. Through its 6 F, Pu shares edges with 3 Na. That count leaves out K.", "The crystal lies 95 meV per atom above another structure of this formula, one built by analogy with a form of KNaThF₆, in space group P-3. That structure has a formation energy of −3.587 eV per atom and 14.2 Å³ per atom, and is listed with 18 atoms in its primitive cell. On its own mesh of k-points, that structure's gap is 2.0 eV in r²SCAN (a full calculation may find another magnetic order, and a gap that differs by about 1 eV).", "The magnetic order is undecided, since the lowest states are too close to rank with confidence.", "A distortion to a lower symmetry strains the crystal by up to 1.5% and shifts atoms by up to 0.05 Å, which is averaged out in the structure that is given.", "The band gap is indirect, from Γ to a point near k = (0.2, 0.2, 0.19). Both edges of the gap belong to the majority spin. The least direct gap within one spin lies at Γ. r²SCAN puts the filled 5f levels of plutonium too high and the empty ones too low, so the real gap may be much wider than r²SCAN's, as it was by 1.5 to 2 eV in our tests of three dioxides. Here k is in the reciprocal axes of the conventional cell."]}, "run_times": {"relaxation_and_ground_state": ["The learned potential PET-OMat, first guess at the structure, which DFT may not use (18 atoms): 7 s on 4 vCPUs (Intel Xeon).", "r²SCAN single point, 4 runs (18 atoms, spin-polarised): from 11 s (48 k-points, light settings) to 71 s (48 k-points) on 4 vCPUs, summing to 2.8 min.", "r²SCAN single point, 10 runs (spin-polarised): from 25 s (36 atoms, 32 k-points, light settings) to 4.9 min (36 atoms, 60 k-points) on 16 vCPUs, summing to 20 min.", "r²SCAN relaxation, 4 runs (spin-polarised): from 78 s (18 atoms, 48 k-points, 7 steps) to 13 min (36 atoms, 60 k-points, 2 steps) on 16 vCPUs (Intel Xeon), summing to 30 min.", "r²SCAN relaxation (36 atoms, 16 k-points, spin-polarised, 7 steps): 12 min on 32 vCPUs (Intel Xeon).", "r²SCAN relaxation, with its SCF unconverged (36 atoms, 16 k-points, spin-polarised): 4.9 min on 16 vCPUs (Intel Xeon).", "r²SCAN single point with band energies, 3 runs (18 atoms, spin-polarised): from 30 s (16 k-points, bands at 19 k-points) to 63 s (120 k-points, bands at 76 k-points) on 16 vCPUs (Intel Xeon), summing to 2.5 min.", "r²SCAN+SOC single point with band energies, 2 runs (18 atoms, 16 k-points): 9.5 min (bands at 19 k-points) and 31 min (with a search for the band edges over many further k-points) on 16 vCPUs (Intel Xeon).", "Together these used 33 vCPU-hours."]}}